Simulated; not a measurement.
{"material": "amorphous Ti₅₉Al₁₈Zr₁₈Si₅ oxide", "nominal_atomic_percent": {"Al": 6.19, "O": 65.64, "Si": 1.72, "Ti": 20.27, "Zr": 6.19}, "how_its_cells_were_made": "The learned potential PET-MAD-S 1.6 cooled 6 melts of about 99 atoms (starting temperature 2700 to 3500 K) at 60 to 77 K/ps, with its pressure corrected to DFT's, to 45% of their starting temperature, and then to 300 K in a few ps. VASP, in r²SCAN+rVV10 without spin, then relaxed each glass's atoms and volume at 0 K. Springs kept the hot anions from pairing. So fast a quench leaves more disorder than a real glass has, and the composition may really crystallise or unmix.", "cell": "Number 2 of 6. One cell's values scatter about the glass's.", "atoms_in_the_cell": {"Al": 6, "O": 65, "Si": 2, "Ti": 20, "Zr": 6}, "structure": {"method": "A learned potential's quench, last relaxed in r²SCAN+rVV10 by our DFT code.", "cubic_cell_side_angstrom": 10.517, "positions_angstrom": {"Al": [[4.18, 10.08, 5.42], [9.68, 5.61, 6.24], [2.24, 0.73, 7.55], [7.59, 1.29, 9.01], [1.03, 4.31, 0.62], [7.72, 3.94, 8.42]], "O": [[9.66, 4.79, 4.5], [7.28, 7.4, 0.2], [8.88, 4.14, 7.06], [7.36, 1.87, 0.45], [6.65, 2.43, 8.1], [6.96, 4.1, 4.55], [7.61, 1.84, 5.27], [5.48, 0.55, 4.78], [2.71, 1.18, 3.13], [8.89, 2.73, 9.29], [4.49, 3.42, 10.06], [10.45, 8.78, 8.81], [5.75, 9.32, 1.68], [0.1, 6.62, 0.04], [0.68, 3.94, 9.24], [4.03, 9.16, 9.51], [2.15, 7.16, 8.67], [10.2, 1.31, 0.67], [5.03, 6.01, 0.15], [10.13, 2.04, 5.37], [8.3, 10.35, 9.73], [4.37, 6.69, 2.87], [7.26, 5.8, 2.36], [8.24, 9.95, 4.23], [9.76, 4.28, 1.0], [5.15, 7.11, 8.07], [2.72, 7.62, 6.17], [3.75, 4.55, 1.87], [4.82, 2.75, 3.33], [3.38, 0.66, 0.46], [6.78, 7.92, 3.55], [0.09, 6.98, 5.35], [2.0, 7.2, 3.6], [0.77, 1.03, 8.67], [8.91, 2.38, 2.81], [4.48, 2.95, 6.04], [1.75, 2.23, 6.73], [1.81, 2.82, 1.33], [10.45, 6.38, 7.73], [1.92, 3.11, 4.33], [2.2, 9.51, 7.74], [7.6, 7.25, 8.11], [1.25, 5.19, 2.29], [8.01, 6.52, 5.73], [0.36, 0.46, 3.27], [3.25, 5.23, 4.88], [4.41, 8.88, 4.18], [6.96, 0.69, 2.58], [0.85, 9.67, 0.39], [2.46, 5.19, 10.39], [9.67, 6.98, 2.59], [2.62, 0.29, 5.64], [3.79, 1.17, 8.4], [8.86, 1.06, 7.59], [5.51, 6.65, 5.39], [7.42, 9.37, 6.58], [3.14, 4.56, 7.72], [4.84, 9.2, 6.8], [8.65, 9.73, 1.55], [0.89, 4.53, 6.6], [5.89, 0.37, 9.76], [2.53, 7.74, 0.93], [6.14, 4.8, 8.09], [7.85, 5.08, 9.83], [10.31, 9.79, 6.11]], "Si": [[4.0, 4.74, 0.27], [4.27, 0.23, 9.71]], "Ti": [[1.43, 5.35, 8.35], [1.22, 7.94, 10.17], [8.98, 0.34, 2.88], [2.63, 3.99, 5.98], [6.52, 7.77, 6.77], [10.15, 10.38, 9.6], [6.25, 9.72, 3.55], [3.69, 8.29, 7.96], [0.25, 6.2, 3.66], [2.7, 6.4, 2.09], [6.96, 6.03, 4.39], [8.98, 2.63, 0.74], [8.75, 3.1, 4.49], [3.08, 3.05, 2.87], [5.8, 2.48, 4.8], [8.65, 0.05, 6.05], [6.5, 6.35, 9.22], [3.68, 7.13, 4.71], [7.04, 10.49, 0.83], [1.37, 1.32, 4.67]], "Zr": [[0.74, 8.19, 6.92], [8.78, 6.14, 0.9], [5.93, 7.26, 1.74], [4.8, 3.23, 8.1], [10.36, 2.67, 7.58], [1.64, 0.79, 1.43]]}}, "density": {"method": "The volume that VASP's r²SCAN+rVV10 gave after the learned potential's quench.", "known_error": "It was 4% from the measured density (root mean square) in 45 oxide glasses and dense films.", "g_per_cm3": 3.94}, "thermal_conductivity": {"method": "Calculated by the harmonic theory of Allen and Feldman, in r²SCAN+rVV10 without spin, by our plane-wave PAW DFT code. That relaxed the cell's atoms again at its volume, to 0.003 eV/Å, and found its force constants by perturbation theory, at 500 eV and Γ. They were interpolated to 4×4×4 wavevectors, with the long-ranged forces of the Born charges. A mode's diffusivity sums its couplings to the others by the heat flux, and we gave that sum's delta function a Gaussian's standard deviation of 1.3 meV, which is four spacings of the lower half of the modes. The modes have Bose–Einstein statistics, and the structure is frozen at every temperature. Anharmonicity, the long free paths of sound waves, any electrons' heat and a film's interfaces are left out.", "known_error": "It usually reads low, and it failed its check on films. For about 55 bulk oxide glasses at room temperature, it gave a median 0.8 of the measured value, and 0.65 to 1.1 for eight in ten. About a quarter of those were measured as diffusivities, which we multiplied by our own heat capacities. For 19 oxide and nitride films the median was 0.8 too, but that range was 0.5 to 1.6, and it predicted the changes between one laboratory's films no better than assuming none. In–Zn and In–Ga–Zn oxides read 0.45 to 0.75, and no oxide of Hf or Zr could be checked. Other temperatures are nearly unchecked, and the cold values can be much lower still, as Si₃N₄'s was at 100 K.", "at_300_k_w_per_m_k": 1.11, "along_x_y_and_z_at_300_k_w_per_m_k": [1.13, 1.05, 1.14], "by_temperature_w_per_m_k": {"100 K": 0.476, "150 K": 0.712, "200 K": 0.887, "250 K": 1.01, "300 K": 1.11, "400 K": 1.22, "500 K": 1.29, "600 K": 1.33}}, "dielectric_response": {"method": "Perturbation theory in r²SCAN+rVV10 by our DFT code, on a shifted 2×2×2 mesh, with the ions' part from the harmonic modes at Γ. One soft mode can dominate that part in a cell.", "known_error": "These weren't themselves checked against measurements. In 356 oxide cells both constants were a median 2% above those of a method in VASP, whose static constant erred by about 25% against measured oxides. That one was 1.6 to 1.8 times too high for five of nine films with much La or Zr, and only 0.4 to 0.6 of the four highest measured constants, those of Nb₂O₅, SrTa₂O₆, LaLuO₃ and a bismuth borate.", "electronic_dielectric_constant": 4.6, "static_dielectric_constant": 20.9, "mean_born_charges_e": {"Al": 3.14, "O": -2.4, "Si": 3.84, "Ti": 4.89, "Zr": 5.32}}, "run_times": ["r²SCAN+rVV10 relaxation, perturbation theory with a field and Allen–Feldman sums in our DFT code (99 atoms): 487 s on 16 vCPUs (AMD EPYC)."]}